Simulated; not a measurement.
{"film": "amorphous In–Ga–Zn oxide (In:Ga:Zn = 1:2:1)", "defect": "an oxygen vacancy", "method": "Plane-wave PAW DFT in VASP 6.6.1, with the potentials In_d, Ga_d_GW, Zn, O and H, at 450 eV, in a periodic amorphous cell of about 72 metal atoms, made self-consistent at the one k-point (¼, ¼, ¼). Each run begins with a rough one in PBEsol, which in a charged cell gives a BRMIX warning, as it starts from neutral atoms. Every run is a single point at a structure that r²SCAN relaxed in our DFT code, in a cell that a learned potential had quenched. A defect's structure is a minimum from a search about one site. It needn't be the lowest there, nor its charge the stable one. The cell has one defect for about 100 O, and a uniform background cancels any charge. Its O are matched to the perfect film's by the least movement, which also names any vacant site, and a distance from the defect is from the nearest of that site and its H. r²SCAN and LAK are meta-GGAs, and HSE06 is a screened hybrid. A hyperfine coupling, as ESR or ENDOR sees it, is between the cell's one unpaired electron and a nucleus, with the atoms at rest, scalar relativity and no spin–orbit coupling. It has an isotropic (Fermi contact) part and a dipolar one, and its principal values include both. The core's polarisation is included for O, and left out for the metals. The nuclear g-factors are 5.586 for ¹H, −0.758 for ¹⁷O, 1.231 for ¹¹⁵In, 1.344 for ⁶⁹Ga and 0.350 for ⁶⁷Zn, from PySCF's table. An atom's spin is that within its own sphere, so the atoms' spins add up to less than one, and H's small sphere holds only about 37% of a neutral H atom's. The spread is the share of the atoms over which the spin lies, by the participation ratio of their spins' sizes. The pattern's standard deviation is that in field of all the ESR lines together, resolved splittings included, from the couplings of all the cell's In, Ga and H, taken as those isotopes, over all directions, at a g of 2 and in a much greater field. It isn't one line's width, and where one nucleus gives most of it, ESR may see separate lines. In, Ga and Zn count as bonded to O within 2.65, 2.35 and 2.5 Å, and to H within 2.45, 2.2 and 2.25, and H to O within 1.3.", "film's_making": "The film is modelled by 8 cubic, periodic and stoichiometric cells of 171 atoms, with no surface and no hydrogen of their own. A learned potential cooled each from a melt, at 10 K/ps from 1,900 to 700 K, at no pressure. r²SCAN relaxed the cells to zero pressure, though a cube keeps a shear stress of about 1 GPa, and aged them: it put a vacancy (neutral, and +2) or a proton at each O, or a hydride beside each metal atom, relaxed, undid that and relaxed again, and kept any form that was over 0.04 eV lower with no O–O or metal–metal bond. A wider search can still find lower ones. A sputtered or ALD film isn't made so, and its structure may differ.", "known_errors": "Such a form is almost never the stable one, and many sites have none. Of about 2,100, 99% lay over the mean of the two neighbouring charges in HSE06, and a neutral H atom by 1.7 to 3.2 eV. In eight small radicals in r²SCAN, each element's largest principal values were on average within 3% of those of PySCF with all electrons. In another, whose spin lies in a p orbital of O, r²SCAN's isotropic part there was 50% too large, and HSE06's 4%. At a Zn with spin in its d shell, the core's term that is left out can exceed the isotropic coupling. In six defects' cells in r²SCAN, four k-points moved the largest isotropic coupling by at most 3%, though in three the gap closed, so a larger cell, which wasn't tried, might not hold the electron so. LAK's and HSE06's values are at r²SCAN's structure, and would differ at their own. No second code has repeated a film.", "lab_check": "Against the largest principal values at ten nuclei, of interstitial Zn in ZnSe, H in CaF₂, muonium in MgO and the radicals ZnH, GaO and InO, HSE06's median miss was 5%, with eight within 30%, which passes our bars of 15% and three quarters. r²SCAN's was 5%, and LAK's 6%. But the only Ga and In among them, in GaO and InO, were 46 and 68% too small in HSE06, 30 and 44% in r²SCAN, and 10 and 12% in LAK. We found no measured coupling of a vacancy, or in a film.", "series": "Hyperfine couplings: oxygen vacancies in amorphous In–Ga–Zn oxide (In:Ga:Zn = 1:2:1)", "cell": {"name": "cell 6, site 161, from a later search", "atoms_with_no_defect": "In18 Ga36 Zn18 O99", "side_Å": 13.02, "film's_density_g/cm³": 5.66}, "charge": "+1", "metals_about_the_vacant_site_in_the_perfect_film": "InGaZn", "atoms_within_4_Å_of_the_defect_or_described_below,_by_their_numbers_in_this_cell,_xyz_in_Å": "the vacant site: 0.00 0.00 0.00; Ga 32: -1.74 0.74 -0.56; Zn 59: -0.42 -0.74 1.81; O 96: -0.73 2.04 -1.84; O 79: -0.13 0.88 2.72; In 15: 2.85 -0.23 -0.45; O 80: 2.17 1.35 -1.60; O 72: 1.99 -1.91 -1.28; Ga 18: -0.61 2.39 1.84; O 78: -1.94 2.38 0.46; O 92: 2.68 -0.12 1.66; O 142: 0.83 -2.15 2.21; Ga 37: 0.72 1.37 -2.84; O 102: -2.42 0.02 -2.22; O 85: -2.11 -1.45 2.40; O 74: -3.51 0.22 0.19; O 143: 0.52 3.43 0.81; O 94: 0.55 -0.33 -3.54; Ga 20: 0.97 -2.00 -2.83; O 161: -0.78 -2.44 -2.54; Ga 40: 2.64 -1.84 2.34; In 2: -4.27 2.23 0.23; Zn 61: -0.46 1.08 4.62", "electrons": "one more than O²⁻, OH⁻, H⁻ and H₂ need", "spin's_spread": {"r²SCAN": 0.036, "LAK": 0.038, "HSE06": 0.031}, "atom_with_the_most_spin_in_its_sphere": {"r²SCAN": "Ga 32", "LAK": "Ga 32", "HSE06": "Ga 32"}, "nuclei,_which_are_any_H_and_the_atoms_with_the_most_spin_or_contact_density": [{"nucleus": "⁶⁹Ga of atom 32", "neighbours": "O at 1.93, 1.94, 1.99 and 2.09 Å; nearest metal Zn at 2.90 Å", "from_the_defect_Å": 1.97, "in_the_perfect_film": "O at 1.85, 1.92, 1.94, 2.05 and 2.14 Å; nearest metal Zn at 2.89 Å", "moved_from_there_Å": 0.23, "spin_in_s,_p_and_d": {"r²SCAN": "0.093 0.101 0.008", "LAK": "0.093 0.096 0.006", "HSE06": "0.099 0.104 0.010"}, "isotropic_coupling_MHz": {"r²SCAN": 1789, "LAK": 1809, "HSE06": 1868}, "principal_values_MHz": {"r²SCAN": [1723, 1724, 1920], "LAK": [1740, 1741, 1945], "HSE06": [1799, 1800, 2004]}}, {"nucleus": "⁶⁷Zn of atom 59", "neighbours": "O at 1.88, 1.93 and 1.93 Å; nearest metal Ga at 3.09 Å", "from_the_defect_Å": 2.0, "in_the_perfect_film": "O at 1.93, 1.94, 1.95 and 1.97 Å; nearest metal Ga at 3.10 Å", "moved_from_there_Å": 0.11, "spin_in_s,_p_and_d": {"r²SCAN": "0.024 0.033 0.011", "LAK": "0.022 0.032 0.013", "HSE06": "0.024 0.033 0.009"}, "isotropic_coupling_MHz": {"r²SCAN": 105, "LAK": 92, "HSE06": 103}, "principal_values_MHz": {"r²SCAN": [97, 99, 118], "LAK": [84, 86, 107], "HSE06": [96, 97, 117]}}, {"nucleus": "¹⁷O of atom 78", "neighbours_(and_how_many_O_each_metal_has)": "Ga at 1.92 Å (4 O), Ga at 1.94 Å (4 O), In at 2.34 Å (5 O), In at 2.39 Å (6 O)", "from_the_defect_Å": 3.1, "in_the_perfect_film": "Ga at 1.94 Å (4 O), Ga at 1.94 Å (5 O), In at 2.34 Å (5 O), In at 2.35 Å (6 O)", "moved_from_there_Å": 0.08, "spin_in_s,_p_and_d": {"r²SCAN": "0.003 0.042 0.000", "LAK": "0.003 0.044 0.000", "HSE06": "0.003 0.043 0.000"}, "isotropic_coupling_MHz": {"r²SCAN": -26.2, "LAK": -27.7, "HSE06": -27.6}, "principal_values_MHz": {"r²SCAN": [-17.3, -17.6, -43.6], "LAK": [-19.2, -19.4, -44.5], "HSE06": [-18.5, -18.8, -45.5]}}, {"nucleus": "¹⁷O of atom 102", "neighbours_(and_how_many_O_each_metal_has)": "Zn at 1.91 Å (4 O), Ga at 1.93 Å (4 O), Zn at 2.14 Å (5 O), In at 2.15 Å (6 O)", "from_the_defect_Å": 3.28, "in_the_perfect_film": "Ga at 1.92 Å (5 O), Zn at 1.93 Å (4 O), Zn at 2.14 Å (5 O), In at 2.15 Å (6 O)", "moved_from_there_Å": 0.06, "spin_in_s,_p_and_d": {"r²SCAN": "0.003 0.038 0.000", "LAK": "0.003 0.041 0.000", "HSE06": "0.003 0.036 0.000"}, "isotropic_coupling_MHz": {"r²SCAN": -25.6, "LAK": -26.5, "HSE06": -24.9}, "principal_values_MHz": {"r²SCAN": [-17.8, -17.8, -41.1], "LAK": [-18.7, -18.8, -42.2], "HSE06": [-17.4, -17.4, -39.9]}}, {"nucleus": "⁶⁷Zn of atom 61", "neighbours": "O at 1.94, 1.97, 2.01 and 2.05 Å; nearest metal In at 2.96 Å", "from_the_defect_Å": 4.77, "in_the_perfect_film": "O at 1.90, 1.97, 2.01 and 2.04 Å; nearest metal In at 2.96 Å", "moved_from_there_Å": 0.03, "spin_in_s,_p_and_d": {"r²SCAN": "0.003 0.003 0.001", "LAK": "0.003 0.003 0.001", "HSE06": "0.003 0.002 0.001"}, "isotropic_coupling_MHz": {"r²SCAN": 12.6, "LAK": 11.9, "HSE06": 10.9}, "principal_values_MHz": {"r²SCAN": [11.8, 12.2, 13.8], "LAK": [11.1, 11.5, 13.2], "HSE06": [10.3, 10.6, 12.0]}}, {"nucleus": "¹¹⁵In of atom 2", "neighbours": "O at 2.09, 2.11, 2.15, 2.17 and 2.34 Å; nearest metal Ga at 3.04 Å", "from_the_defect_Å": 4.82, "in_the_perfect_film": "O at 2.11, 2.14, 2.14, 2.14 and 2.34 Å; nearest metal Ga at 3.12 Å", "moved_from_there_Å": 0.11, "spin_in_s,_p_and_d": {"r²SCAN": "0.004 0.000 0.000", "LAK": "0.003 0.000 0.000", "HSE06": "0.004 0.000 0.000"}, "isotropic_coupling_MHz": {"r²SCAN": 107, "LAK": 87, "HSE06": 101}, "principal_values_MHz": {"r²SCAN": [106, 106, 109], "LAK": [86, 86, 88], "HSE06": [99, 100, 103]}}], "ESR_pattern's_standard_deviation_mT": {"whole": {"r²SCAN": 72.5, "LAK": 73.0, "HSE06": 75.5}, "without_the_nucleus_that_adds_most": {"r²SCAN": 11.8, "LAK": 9.5, "HSE06": 11.0}}, "run_times": ["r²SCAN single point with spin, and hyperfine couplings, in VASP (170 atoms): 3,298 s on 16 vCPUs (AMD EPYC).", "LAK single point with spin, and hyperfine couplings, in VASP (170 atoms): 2,703 s on 16 vCPUs (AMD EPYC).", "HSE06 single point with spin, and hyperfine couplings, in VASP (170 atoms): 4,087 s on 32 vCPUs (AMD EPYC)."]}